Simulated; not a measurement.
{"formula": "ScPd2In2", "space_group": "R-3m", "property": "orbital make-up of the electronic states", "method": {"name": "r²SCAN, with Löwdin's projections of the states", "program": "our DFT code", "known_error": "In our tests on 61 crystals, our DFT code and VASP agreed within 0.05 eV on a centre and 1 point on a share nine times in ten, but another choice of orbitals often changes a share by 10 to 60% of itself, and typically moves a centre by 0.1 eV, or by 0.3 for an early metal's d and 0.7 for a metal's p."}, "notes": ["Our DFT code projects the states on free atoms' orbitals, made orthogonal by Löwdin's method, and our own script averages over energy, so counts and shares are approximate.", "A shell's centre is the mean energy of the middle 80% of its filled states, over all its element's atoms, and its marks are the means around their 10% and 90% points. Its count includes its share of the bonds, so a formally empty shell has one too.", "Energies are from the Fermi level, and states are counted down to −12 eV, or −17 for Sc 3d, In 5s and In 5p. A shell may have gaps between its marks, so its centre is a mean and needn't be a level. Weight in a distant band can pull a mark far out, and the centre too.", "Densities of states are of both spins, and are converged to about 5%, except beside narrow peaks and in dips. Those at the Fermi level are averaged over about 0.1 eV, so beside a steep edge they take in its tail.", "The rest of the states lies in shells that aren't named, such as most elements' outer s, or in no orbital, as between the atoms. Most metals' empty p shells aren't projected on, so their neighbours' counts and shares take in part of that weight.", "The d shell of Sc is wide enough to take in part of the neighbours' states, so its weight in the filled states and at the Fermi level can be too high.", "These states are calculated without spin–orbit coupling, which would split In 5p."], "caution": "The crystal's structure or ground state is in some doubt; see the notes after the results.", "values": {"filled_shells": {"Sc 3d": {"electrons_per_atom": 1.8, "centre_eV": -2.34, "lower_mark_eV": -5.6, "upper_mark_eV": -0.3}, "Pd 4d": {"electrons_per_atom": 9.3, "centre_eV": -3.37, "lower_mark_eV": -4.6, "upper_mark_eV": -2.0}, "In 5s": {"electrons_per_atom": 1.1, "centre_eV": -6.36, "lower_mark_eV": -8.6, "upper_mark_eV": -1.8}, "In 5p": {"electrons_per_atom": 2.3, "centre_eV": -3.38, "lower_mark_eV": -6.9, "upper_mark_eV": -0.7}}, "states_at_the_fermi_level_per_eV_per_atom": 0.32, "mean_states_per_eV_per_atom_in_ranges_from_the_fermi_level": {"−1.5 to 0 eV": 0.41, "−0.3 to 0 eV": 0.35, "0 to 0.3 eV": 0.34, "0 to 1.5 eV": 0.66}, "shares_at_the_fermi_level_percent": {"Sc 3d": 37, "In 5p": 29, "Pd 4d": 20, "In 5s": 6, "the rest": 8}, "states_at_the_fermi_level_per_eV_per_atom_of_its_element": {"Sc 3d": 0.6, "Pd 4d": 0.16, "In 5s": 0.05, "In 5p": 0.23}}, "structure": {"cell": {"a": 4.698, "c": 14.608}, "sites": [["Sc", "3a", 0, 0, 0], ["Pd", "6c", 0, 0, 0.4067], ["In", "6c", 0, 0, 0.218]], "relaxed_in": "r²SCAN", "starting_structure": "a calculated one from the Alexandria database"}, "ground_state": {"method": "r²SCAN", "program": "our DFT code", "energy_above_hull_meV_per_atom": 94, "magnetic_order": "none"}, "notes_on_the_results": {"notes": ["Within 1.5 eV of the Fermi level the density of states, per eV and atom and averaged over about 0.1 eV, is highest (1.26) at +1.00 eV. It stays above half of that from +0.68 to +1.33 eV. Within 1.5 eV of the Fermi level it is lowest (0.30) at the upper end of that range.", "The remaining notes are on the crystal's structure and ground state.", "Another structure of this formula, one from Alexandria in space group P-3m1, lies 87 meV per atom below the crystal."]}, "run_times": {"this_property": ["Our DFT code, r²SCAN single point with density of states (5 atoms, 9×9×9 k-mesh, 17×17×17 k-mesh for the density of states): 15 s on 16 vCPUs (Intel Xeon)."]}}